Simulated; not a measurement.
{"title": "The resistivity that dilute O adds to Cu", "method": "Plane-wave PAW DFT in our DFT code, at 570 eV with a Fermi–Dirac smearing of 0.1 eV. In a small cell of 64 sites, r²SCAN relaxed each defect from one or more shaken starts with no symmetry, and the lowest end was searched for lower electronic and magnetic states in each functional but LAK, which is run without spin, and only where r²SCAN finds no moment. A moment that gains under 0.01 eV is dropped. That form, and up to two within 0.2 eV of it, were then relaxed with their symmetry held in a large cell of 216 sites at the crystal's own lattice, which chose between them. The resistivity is that of a lone defect in the infinite metal, to all orders in the large cell's self-consistent potential (on 3×3×3 k-points), and is averaged over its equivalent sites and orientations. One at.% is one defect for each 100 of the crystal's atoms. PBEsol, RPBE and LAK take the same structure, scaled to their own volume of the crystal. It's the cold, dilute limit, with no phonons, clusters or Kondo effect, and with no spin–orbit coupling unless that is named.", "our tests": "In our r²SCAN tests on about ten symmetric defects in six good metals, a denser mesh or a smearing of 0.04 eV changed the resistivity by at most 2%, and a cell of half the size by at most 4% (or 5% for one very weak scatterer). On 28 impurities' places, about twice as many fresh starts of the same kinds found nothing lower by more than about 0.01 eV, but other kinds of start often did. The functionals' spread is no bound on the error. Every guest between the sites also had a separate search, which began with it in a host atom's place. That found a lower form for about one in twelve, all in compounds, and their records give that form or tell of it. About half of all the guests between the sites also had a wider search in VASP, which led to a form lower than ours for about 4% of them, so some of the rest probably have one too. Where H, B, C, N, O, F, P, S, Cl or Ar stands for a host atom, it was also searched from farther off that site. That found a lower form or pair at about one site in five, as their records say. Other guests had that search only in a few roomy hosts. About 600 of the searched sites also had a wider search in VASP, which led to a still lower form or pair at about 4% of them, so some of the rest probably have one too.", "lab check": "This method passed its lab check on elemental metals. The main method differed from the measured residual resistivities of 67 solutes and vacancies, in 12 elemental metals, by 30% on average, where our limit for passing is 35%. The 6 vacancies were off by a factor of 1.6 on average (5 too high), and the 12 solutes in cobalt by a factor of 1.6 on average (11 too low). The worst was a magnetic solute, too low by a factor of 4.9 in r²SCAN, but within a quarter in three other functionals. The main method differed from 6 less certain values, among them Ru's only two, by a factor of 2.3 on average. We found no measurement for Rh, Ir or a compound.", "host": {"formula": "Cu", "structure": "fcc", "space group": "Fm-3m (225)", "a, b and c in r²SCAN, Å": [3.576, 3.576, 3.576]}, "defects": [{"defect": "O between the sites", "the added resistivity in the dilute limit, in µΩ·cm per at.%, as a mean over directions": {"r²SCAN": 6.78, "PBEsol": 6.71, "RPBE": 6.68, "LAK": 6.86}, "the methods' range, as % of their mean": 3, "that resistivity from the small cell, in r²SCAN": {"relaxed": 6.75}, "the relaxed defect, in r²SCAN": {"nearest atoms' distances from it, Å (and those of their sites in the perfect crystal)": ["6 Cu at 1.96 (1.79)"], "largest move of a host atom, Å": 0.18, "swelling of the crystal at a fixed number of sites, Å³, from the stress": 11.9, "Bader charge, e": -1.17}, "search": {"starts": 3, "of which ended in this form": 2, "next lowest ends, in r²SCAN": [{"eV higher, in the small cell": 0.49, "nearest atoms": {"Cu": 4}, "shortest distance, Å": 1.84}]}}, {"defect": "O bound to a vacancy on the Cu site", "the added resistivity in the dilute limit, in µΩ·cm per at.%, as a mean over directions": {"r²SCAN": 7.74, "PBEsol": 7.72, "RPBE": 7.72, "LAK": 7.82}, "the methods' range, as % of their mean": 1, "that resistivity from the small cell, in r²SCAN": {"relaxed": 7.76, "with the host's atoms left on their sites": 7.77}, "the relaxed defect, in r²SCAN": {"nearest atoms' distances from it, Å (and those of their sites in the perfect crystal)": ["4 Cu at 2.00 (1.96)"], "largest move of a host atom, Å": 0.07, "distance from the site's middle, Å": 0.99, "swelling of the crystal at a fixed number of sites, Å³, from the stress": 1.1, "Bader charge, e": -1.06}, "search": {"starts": 4, "of which ended in this form": 4}}], "where it sits": {"about": "Each place's energy over the lowest one's, in eV, with any host atom that it replaces returned to the crystal. Vibrations are left out, and this doesn't say how much dissolves.", "between the sites": {"r²SCAN": 0.0, "PBEsol": 0.0, "RPBE": 0.0}, "bound to a vacancy on the Cu site": {"r²SCAN": 0.29, "PBEsol": 0.26, "RPBE": 0.22}}, "series": ["The resistivity of O between the sites in conductors for wiring", "The resistivity of foreign atoms between the sites of Cu", "The resistivity of O in place of an atom in conductors for wiring", "The resistivity of foreign atoms on the Cu site of Cu"], "structures, in r²SCAN": {"crystal": {"primitive vectors, Å": [[0.0, 1.7879, 1.7879], [1.7879, 0.0, 1.7879], [1.7879, 1.7879, 0.0]], "atoms, Å": ["Cu 0 0 0"], "supercell, in primitive vectors": [[6, 0, 0], [0, 6, 0], [0, 0, 6]]}, "O between the sites": {"place in the crystal, Å": [1.788, 1.788, 1.788], "nearest atoms, from there": ["O 0 0 0", "Cu 0 0 -1.965", "Cu 0 -1.965 0", "Cu 1.965 0 0", "Cu -1.965 0 0", "Cu 0 1.965 0", "Cu 0 0 1.965", "Cu -1.811 -1.811 -1.811", "Cu 1.811 1.811 -1.811", "Cu 1.811 -1.811 1.811", "Cu 1.811 1.811 1.811", "Cu -1.811 -1.811 1.811", "Cu -1.811 1.811 -1.811", "Cu -1.811 1.811 1.811", "Cu 1.811 -1.811 -1.811"]}, "O bound to a vacancy on the Cu site": {"place in the crystal, Å": [0.0, 0.0, 0.0], "nearest atoms, from there": ["O 0 0.985 0", "Cu -1.777 -1.788 0", "Cu 0 -1.788 1.777", "Cu 0 -1.788 -1.777", "Cu 1.777 -1.788 0", "Cu 1.796 -0.022 1.796", "Cu -1.796 -0.022 -1.796", "Cu -1.796 -0.022 1.796", "Cu 1.796 -0.022 -1.796", "Cu 1.829 1.795 0", "Cu 0 1.795 -1.829", "Cu 0 1.795 1.829", "Cu -1.829 1.795 0", "Cu 0 -3.571 0", "Cu 0 -0.013 3.579", "Cu -3.579 -0.013 0", "Cu 3.579 -0.013 0", "Cu 0 -0.013 -3.579", "Cu 0 3.645 0"]}}, "run_times": ["r²SCAN relaxation of the perfect crystal in our DFT code (1 atoms): 4 s on 8 vCPUs (AMD EPYC).", "r²SCAN relaxations from several starts, without symmetry, in our DFT code, 2 runs (64 to 65 atoms): 630 to 655 s each on 16 vCPUs (AMD EPYC).", "r²SCAN search for lower electronic states in our DFT code, 2 runs (64 to 65 atoms): 230 to 292 s each on 16 vCPUs (AMD EPYC).", "PBEsol stresses of the perfect crystal, for its volume, in our DFT code (1 atoms): 5 s on 8 vCPUs (AMD EPYC).", "PBEsol search for lower electronic states in our DFT code, 2 runs (64 to 65 atoms): 82 to 122 s each on 16 vCPUs (AMD EPYC).", "RPBE stresses of the perfect crystal, for its volume, in our DFT code (1 atoms): 6 s on 8 vCPUs (AMD EPYC).", "RPBE search for lower electronic states in our DFT code, 2 runs (64 to 65 atoms): 110 to 141 s each on 16 vCPUs (AMD EPYC).", "r²SCAN relaxation in our DFT code, 2 runs (216 to 217 atoms): 103 to 381 s each on 16 vCPUs (AMD EPYC).", "r²SCAN residual resistivity in our DFT code, 5 runs (64 to 217 atoms): 27 to 286 s each on 16 vCPUs (AMD EPYC).", "PBEsol residual resistivity in our DFT code, 2 runs (216 to 217 atoms): 153 to 251 s each on 16 vCPUs (AMD EPYC).", "RPBE residual resistivity in our DFT code, 2 runs (216 to 217 atoms): 160 to 255 s each on 16 vCPUs (AMD EPYC).", "LAK stresses of the perfect crystal, for its volume, in our DFT code (1 atoms): 6 s on 8 vCPUs (AMD EPYC).", "LAK residual resistivity in our DFT code, 2 runs (216 to 217 atoms): 218 to 285 s each on 16 vCPUs (AMD EPYC).", "r²SCAN single point on the perfect supercell in our DFT code, 2 runs (64 to 216 atoms): 12 to 19 s each on 16 vCPUs (AMD EPYC).", "PBEsol single point on the perfect supercell in our DFT code (216 atoms): 17 s on 16 vCPUs (AMD EPYC).", "RPBE single point on the perfect supercell in our DFT code (216 atoms): 21 s on 16 vCPUs (AMD EPYC).", "r²SCAN stresses of the perfect crystal, for its volume, in our DFT code (1 atoms): 7 s on 8 vCPUs (AMD EPYC)."]}